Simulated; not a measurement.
{"formula": "Rb4In2S5", "space_group": "P-1", "property": "electronic permittivity and Born charges", "method": {"name": "HSE06 perturbation theory, with the ions held, on the structure from r²SCAN+rVV10", "program": "dft", "known_error": "In our tests of HSE06 on 19 crystals without moments, the electronic permittivity was typically 2% from the measured one, and at worst 35% too low."}, "notes": ["Those differ slightly, which adds to the error of any difference between the runs, and can by itself fail a check.", "The indices and the reflectance, at normal incidence, hold well below the gap and above the vibrations, and the polarisability is by Clausius and Mossotti's relation. A single permittivity is a mean over directions, and the single index and the reflectance follow from the mean electronic permittivity. The principal indices are listed lowest first, and the birefringence is their spread.", "Tensors have x along a and y in the plane of a and b, and a Born tensor is that of the atom at its site's listed position, with a row for each direction of the field. An element's sites are numbered in the structure's order.", "The structure's stability wasn't tested in HSE06.", "The remaining notes are on the crystal's structure and ground state.", "The gap in r²SCAN+rVV10 is typically 20 to 30% too narrow, by our tests."], "caution": "Some of these results are doubtful; see the notes after them.", "values": {"electronic_permittivity": 3.61, "refractive_index": 1.9, "principal_refractive_indices": [1.834, 1.9, 1.963], "birefringence": 0.129, "reflectance_below_the_gap": 0.096, "electronic_polarisability_Å3_per_formula_unit": 38.0, "electronic_permittivity_tensor": [[3.39, -0.08, -0.03], [-0.08, 3.59, 0.03], [-0.03, 0.03, 3.85]], "born_charges_e": [{"site": "Rb1", "mean": 1.22, "tensor": [[1.38, 0.02, -0.17], [0.03, 1.08, 0.04], [-0.16, -0.04, 1.21]]}, {"site": "Rb2", "mean": 1.24, "tensor": [[1.33, -0.06, -0.07], [-0.01, 1.25, -0.06], [-0.12, 0, 1.15]]}, {"site": "Rb3", "mean": 1.26, "tensor": [[1.24, 0.1, 0.17], [0.05, 1.32, -0.04], [0.18, 0.01, 1.22]]}, {"site": "Rb4", "mean": 1.19, "tensor": [[1.01, 0.04, 0.1], [0.05, 1.35, 0.07], [0.1, 0.02, 1.21]]}, {"site": "In1", "mean": 2.36, "tensor": [[1.49, -0.2, -0.17], [0.16, 2.61, -0.13], [-0.22, -0.29, 2.97]]}, {"site": "In2", "mean": 2.31, "tensor": [[2.02, -0.26, 0.16], [-0.62, 2.01, 0.12], [0.34, 0.34, 2.9]]}, {"site": "S1", "mean": -1.88, "tensor": [[-1.44, 0.16, 0.15], [0.08, -2.06, -0.33], [0.14, -0.42, -2.14]]}, {"site": "S2", "mean": -1.9, "tensor": [[-1.7, 0.2, 0.18], [0.37, -1.96, -0.47], [0.16, -0.42, -2.05]]}, {"site": "S3", "mean": -1.94, "tensor": [[-1.98, 0.06, -0.02], [-0.01, -1.46, 0.22], [-0.01, 0.27, -2.38]]}, {"site": "S4", "mean": -1.99, "tensor": [[-1.74, 0.29, -0.29], [0.24, -2.46, 0.43], [-0.35, 0.57, -1.76]]}, {"site": "S5", "mean": -1.88, "tensor": [[-1.61, -0.35, -0.04], [-0.34, -1.69, 0.17], [-0.06, -0.05, -2.33]]}]}, "structure": {"cell": {"a": 7.529, "b": 9.31, "c": 10.845, "alpha": 73, "beta": 70.46, "gamma": 85.87}, "sites": [["Rb", "2i", 0.0059, 0.2891, 0.4136], ["Rb", "2i", 0.0399, 0.6845, 0.0479], ["Rb", "2i", 0.27, 0.9716, 0.1616], ["Rb", "2i", 0.3813, 0.3204, 0.5887], ["In", "2i", 0.3761, 0.9078, 0.6714], ["In", "2i", 0.4698, 0.5041, 0.159], ["S", "2i", 0.2279, 0.0221, 0.8498], ["S", "2i", 0.2397, 0.6102, 0.3197], ["S", "2i", 0.2847, 0.0196, 0.4588], ["S", "2i", 0.3002, 0.6319, 0.7325], ["S", "2i", 0.3251, 0.3407, 0.0694]], "relaxed_in": "r²SCAN+rVV10", "starting_structure": "a calculated one from the Materials Project"}, "ground_state": {"method": "r²SCAN+rVV10", "program": "dft", "energy_above_hull_meV_per_atom": 1, "magnetic_order": "none"}, "notes_on_the_results": {"notes": ["The field's k-mesh was a little too coarse. So HSE06's response is corrected by two thirds of the change that r²SCAN shows from that mesh to a converged one, since HSE06's electronic permittivity changed by about that share in our tests. Uncorrected, the mean electronic permittivity is 3.58."]}, "run_times": {"this_property": ["HSE06 single point (22 atoms, 8 k-points): 42 s on 16 vCPUs (Intel Xeon).", "HSE06 DFPT permittivity and Born charges with their ground state (22 atoms, 8 k-points): 18 min on 32 vCPUs (Intel Xeon).", "r²SCAN DFPT permittivity and Born charges with their ground state (22 atoms, 8 k-points): 1.7 min on 16 vCPUs (Intel Xeon).", "r²SCAN DFPT permittivity and Born charges with their ground state (22 atoms, 36 k-points, further k-points of its own for the field's response): 5 s on one H100 GPU.", "Together these used 10 vCPU-hours and 5 s of an H100."]}}